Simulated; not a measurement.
{"formula": "Pb3(AsO4)2", "space_group": "P2_1/c", "property": "infrared spectrum", "method": {"name": "r²SCAN, from the harmonic vibrations at Γ and the Born charges", "program": "dft", "known_error": "In our tests of r²SCAN on 200 measured infrared and Raman lines of 41 crystals, half of the frequencies were within 1.6% and nine in ten within 7%, soft ones worst, but no intensity was compared with a measurement."}, "notes": ["By symmetry, the optical modes are 18Ag + 18Bg, seen in Raman spectra alone; and 20Au + 19Bu, seen in infrared spectra alone.", "Only a few kinds of bond are examined in naming a mode's motion, so it may also stretch others.", "The lines are at their harmonic, transverse frequencies. Stability away from Γ wasn't calculated. Intensities are areas, averaged over directions and for a mole of the formula as it's written. A relative one has the largest as 100, and is null where symmetry forbids the line. Brackets give the direction of the field that is absorbed. Only the main shares of the kinetic energy are given.", "The values leave out spin–orbit coupling.", "The remaining notes are on the crystal's structure and ground state.", "The gap in r²SCAN is typically 20 to 30% too narrow, by our tests.", "With spin–orbit coupling a gap in r²SCAN is usually too narrow, so it needn't be nearer the real one than the gap without."], "values": {"infrared_active_lines": 39, "strongest_line_cm-1": 723, "its_intensity_km_per_mol": 1376, "total_intensity_km_per_mol": 9392, "highest_polar_longitudinal_frequency_cm-1": 881, "lines": [{"frequency_cm-1": 38, "symmetry": "Au (∥ b)", "relative_intensity": 1, "raman_active": false, "kinetic_energy": "Pb 88%"}, {"frequency_cm-1": 41, "symmetry": "Au (∥ b)", "relative_intensity": 0, "raman_active": false, "kinetic_energy": "Pb 99%"}, {"frequency_cm-1": 45, "symmetry": "Bu (⊥ b)", "relative_intensity": 3, "raman_active": false, "kinetic_energy": "Pb 89%"}, {"frequency_cm-1": 49, "symmetry": "Bu (⊥ b)", "relative_intensity": 6, "raman_active": false, "kinetic_energy": "Pb 86%"}, {"frequency_cm-1": 49, "symmetry": "Bg", "relative_intensity": null, "raman_active": true, "kinetic_energy": "Pb 89%"}, {"frequency_cm-1": 49, "symmetry": "Ag", "relative_intensity": null, "raman_active": true, "kinetic_energy": "Pb 96%"}, {"frequency_cm-1": 56, "symmetry": "Au (∥ b)", "relative_intensity": 1, "raman_active": false, "kinetic_energy": "Pb 88%"}, {"frequency_cm-1": 57, "symmetry": "Ag", "relative_intensity": null, "raman_active": true, "kinetic_energy": "Pb 62%, O 26%"}, {"frequency_cm-1": 68, "symmetry": "Au (∥ b)", "relative_intensity": 8, "raman_active": false, "kinetic_energy": "Pb 57%, O 38%"}, {"frequency_cm-1": 68, "symmetry": "Bu (⊥ b)", "relative_intensity": 10, "raman_active": false, "kinetic_energy": "Pb 75%"}, {"frequency_cm-1": 72, "symmetry": "Au (∥ b)", "relative_intensity": 1, "raman_active": false, "kinetic_energy": "Pb 58%, As 21%, O 20%"}, {"frequency_cm-1": 75, "symmetry": "Ag", "relative_intensity": null, "raman_active": true, "kinetic_energy": "Pb 72%, O 17%"}, {"frequency_cm-1": 76, "symmetry": "Bg", "relative_intensity": null, "raman_active": true, "kinetic_energy": "Pb 83%"}, {"frequency_cm-1": 79, "symmetry": "Bu (⊥ b)", "relative_intensity": 22, "raman_active": false, "kinetic_energy": "Pb 67%, O 20%"}, {"frequency_cm-1": 86, "symmetry": "Au (∥ b)", "relative_intensity": 1, "raman_active": false, "kinetic_energy": "Pb 62%, O 25%"}, {"frequency_cm-1": 86, "symmetry": "Ag", "relative_intensity": null, "raman_active": true, "kinetic_energy": "Pb 56%, O 31%"}, {"frequency_cm-1": 92, "symmetry": "Bg", "relative_intensity": null, "raman_active": true, "kinetic_energy": "Pb 41%, O 40%, As 20%"}, {"frequency_cm-1": 92, "symmetry": "Bg", "relative_intensity": null, "raman_active": true, "kinetic_energy": "Pb 51%, O 34%, As 15%"}, {"frequency_cm-1": 96, "symmetry": "Bu (⊥ b)", "relative_intensity": 22, "raman_active": false, "kinetic_energy": "Pb 47%, O 33%, As 19%"}, {"frequency_cm-1": 108, "symmetry": "Bu (⊥ b)", "relative_intensity": 25, "raman_active": false, "kinetic_energy": "Pb 60%, O 26%"}, {"frequency_cm-1": 117, "symmetry": "Ag", "relative_intensity": null, "raman_active": true, "kinetic_energy": "O 79%, As 19%"}, {"frequency_cm-1": 118, "symmetry": "Bu (⊥ b)", "relative_intensity": 14, "raman_active": false, "kinetic_energy": "O 57%, As 30%", "motion": "shifts AsO₄ groups"}, {"frequency_cm-1": 119, "symmetry": "Bg", "relative_intensity": null, "raman_active": true, "kinetic_energy": "As 51%, O 47%", "motion": "shifts AsO₄ groups"}, {"frequency_cm-1": 123, "symmetry": "Au (∥ b)", "relative_intensity": 5, "raman_active": false, "kinetic_energy": "O 55%, Pb 28%, As 17%"}, {"frequency_cm-1": 130, "symmetry": "Au (∥ b)", "relative_intensity": 9, "raman_active": false, "kinetic_energy": "O 54%, As 26%, Pb 21%"}, {"frequency_cm-1": 131, "symmetry": "Ag", "relative_intensity": null, "raman_active": true, "kinetic_energy": "O 58%, As 42%", "motion": "shifts AsO₄ groups"}, {"frequency_cm-1": 146, "symmetry": "Bg", "relative_intensity": null, "raman_active": true, "kinetic_energy": "O 66%, As 25%"}, {"frequency_cm-1": 156, "symmetry": "Au (∥ b)", "relative_intensity": 1, "raman_active": false, "kinetic_energy": "O 63%, As 25%"}, {"frequency_cm-1": 156, "symmetry": "Bg", "relative_intensity": null, "raman_active": true, "kinetic_energy": "O 67%, As 22%", "motion": "stretches Pb–O"}, {"frequency_cm-1": 160, "symmetry": "Ag", "relative_intensity": null, "raman_active": true, "kinetic_energy": "O 78%, As 20%", "motion": "turns AsO₄ groups"}, {"frequency_cm-1": 164, "symmetry": "Au (∥ b)", "relative_intensity": 13, "raman_active": false, "kinetic_energy": "O 76%", "motion": "turns AsO₄ groups"}, {"frequency_cm-1": 166, "symmetry": "Bu (⊥ b)", "relative_intensity": 6, "raman_active": false, "kinetic_energy": "O 90%", "motion": "turns AsO₄ groups"}, {"frequency_cm-1": 179, "symmetry": "Bu (⊥ b)", "relative_intensity": 1, "raman_active": false, "kinetic_energy": "O 79%", "motion": "turns AsO₄ groups"}, {"frequency_cm-1": 179, "symmetry": "Ag", "relative_intensity": null, "raman_active": true, "kinetic_energy": "O 62%, As 35%"}, {"frequency_cm-1": 199, "symmetry": "Bg", "relative_intensity": null, "raman_active": true, "kinetic_energy": "O 65%, As 29%"}, {"frequency_cm-1": 209, "symmetry": "Bg", "relative_intensity": null, "raman_active": true, "kinetic_energy": "O 82%", "motion": "turns AsO₄ groups"}, {"frequency_cm-1": 213, "symmetry": "Ag", "relative_intensity": null, "raman_active": true, "kinetic_energy": "O 72%, As 23%", "motion": "turns AsO₄ groups"}, {"frequency_cm-1": 214, "symmetry": "Bu (⊥ b)", "relative_intensity": 6, "raman_active": false, "kinetic_energy": "O 92%", "motion": "turns AsO₄ groups"}, {"frequency_cm-1": 214, "symmetry": "Au (∥ b)", "relative_intensity": 1, "raman_active": false, "kinetic_energy": "O 91%", "motion": "turns AsO₄ groups"}, {"frequency_cm-1": 287, "symmetry": "Au (∥ b)", "relative_intensity": 3, "raman_active": false, "kinetic_energy": "O 89%", "motion": "bends AsO₄ groups"}, {"frequency_cm-1": 299, "symmetry": "Ag", "relative_intensity": null, "raman_active": true, "kinetic_energy": "O 97%", "motion": "bends AsO₄ groups"}, {"frequency_cm-1": 305, "symmetry": "Bu (⊥ b)", "relative_intensity": 8, "raman_active": false, "kinetic_energy": "O 87%", "motion": "bends AsO₄ groups"}, {"frequency_cm-1": 317, "symmetry": "Bg", "relative_intensity": null, "raman_active": true, "kinetic_energy": "O 99%", "motion": "bends AsO₄ groups"}, {"frequency_cm-1": 320, "symmetry": "Ag", "relative_intensity": null, "raman_active": true, "kinetic_energy": "O 94%", "motion": "bends AsO₄ groups"}, {"frequency_cm-1": 330, "symmetry": "Au (∥ b)", "relative_intensity": 12, "raman_active": false, "kinetic_energy": "O 82%, As 17%", "motion": "bends AsO₄ groups"}, {"frequency_cm-1": 333, "symmetry": "Bu (⊥ b)", "relative_intensity": 12, "raman_active": false, "kinetic_energy": "O 86%", "motion": "bends AsO₄ groups"}, {"frequency_cm-1": 343, "symmetry": "Au (∥ b)", "relative_intensity": 0, "raman_active": false, "kinetic_energy": "O 74%, As 25%", "motion": "bends AsO₄ groups"}, {"frequency_cm-1": 347, "symmetry": "Bu (⊥ b)", "relative_intensity": 24, "raman_active": false, "kinetic_energy": "O 81%, As 18%", "motion": "bends AsO₄ groups"}, {"frequency_cm-1": 354, "symmetry": "Bg", "relative_intensity": null, "raman_active": true, "kinetic_energy": "O 87%", "motion": "bends AsO₄ groups"}, {"frequency_cm-1": 379, "symmetry": "Bu (⊥ b)", "relative_intensity": 47, "raman_active": false, "kinetic_energy": "O 75%, As 24%", "motion": "bends AsO₄ groups"}, {"frequency_cm-1": 380, "symmetry": "Au (∥ b)", "relative_intensity": 25, "raman_active": false, "kinetic_energy": "O 73%, As 26%", "motion": "bends AsO₄ groups"}, {"frequency_cm-1": 382, "symmetry": "Ag", "relative_intensity": null, "raman_active": true, "kinetic_energy": "O 80%, As 20%", "motion": "bends AsO₄ groups"}, {"frequency_cm-1": 398, "symmetry": "Ag", "relative_intensity": null, "raman_active": true, "kinetic_energy": "O 83%, As 16%", "motion": "bends AsO₄ groups"}, {"frequency_cm-1": 407, "symmetry": "Bg", "relative_intensity": null, "raman_active": true, "kinetic_energy": "O 81%, As 17%", "motion": "bends AsO₄ groups"}, {"frequency_cm-1": 407, "symmetry": "Bu (⊥ b)", "relative_intensity": 16, "raman_active": false, "kinetic_energy": "O 81%, As 18%", "motion": "bends AsO₄ groups"}, {"frequency_cm-1": 415, "symmetry": "Bg", "relative_intensity": null, "raman_active": true, "kinetic_energy": "O 87%", "motion": "bends AsO₄ groups"}, {"frequency_cm-1": 428, "symmetry": "Au (∥ b)", "relative_intensity": 17, "raman_active": false, "kinetic_energy": "O 90%", "motion": "bends AsO₄ groups"}, {"frequency_cm-1": 429, "symmetry": "Bg", "relative_intensity": null, "raman_active": true, "kinetic_energy": "O 83%, As 17%", "motion": "bends AsO₄ groups"}, {"frequency_cm-1": 446, "symmetry": "Ag", "relative_intensity": null, "raman_active": true, "kinetic_energy": "O 83%, As 16%", "motion": "bends AsO₄ groups"}, {"frequency_cm-1": 723, "symmetry": "Bu (⊥ b)", "relative_intensity": 100, "raman_active": false, "kinetic_energy": "O 80%, As 20%", "motion": "stretches As–O antisymmetrically"}, {"frequency_cm-1": 729, "symmetry": "Ag", "relative_intensity": null, "raman_active": true, "kinetic_energy": "O 80%, As 20%", "motion": "stretches As–O antisymmetrically"}, {"frequency_cm-1": 747, "symmetry": "Au (∥ b)", "relative_intensity": 37, "raman_active": false, "kinetic_energy": "O 81%, As 19%", "motion": "stretches As–O antisymmetrically"}, {"frequency_cm-1": 753, "symmetry": "Bg", "relative_intensity": null, "raman_active": true, "kinetic_energy": "O 84%, As 16%", "motion": "stretches As–O"}, {"frequency_cm-1": 755, "symmetry": "Au (∥ b)", "relative_intensity": 42, "raman_active": false, "kinetic_energy": "O 82%, As 17%", "motion": "stretches As–O antisymmetrically"}, {"frequency_cm-1": 757, "symmetry": "Bg", "relative_intensity": null, "raman_active": true, "kinetic_energy": "O 81%, As 19%", "motion": "stretches As–O antisymmetrically"}, {"frequency_cm-1": 763, "symmetry": "Bu (⊥ b)", "relative_intensity": 39, "raman_active": false, "kinetic_energy": "O 86%", "motion": "stretches As–O"}, {"frequency_cm-1": 771, "symmetry": "Ag", "relative_intensity": null, "raman_active": true, "kinetic_energy": "O 83%, As 17%", "motion": "stretches As–O antisymmetrically"}, {"frequency_cm-1": 794, "symmetry": "Bu (⊥ b)", "relative_intensity": 63, "raman_active": false, "kinetic_energy": "O 81%, As 19%", "motion": "stretches As–O antisymmetrically"}, {"frequency_cm-1": 803, "symmetry": "Ag", "relative_intensity": null, "raman_active": true, "kinetic_energy": "O 79%, As 21%", "motion": "stretches As–O antisymmetrically"}, {"frequency_cm-1": 809, "symmetry": "Au (∥ b)", "relative_intensity": 23, "raman_active": false, "kinetic_energy": "O 94%", "motion": "stretches As–O"}, {"frequency_cm-1": 815, "symmetry": "Bg", "relative_intensity": null, "raman_active": true, "kinetic_energy": "O 91%", "motion": "stretches As–O"}, {"frequency_cm-1": 823, "symmetry": "Ag", "relative_intensity": null, "raman_active": true, "kinetic_energy": "O 95%", "motion": "stretches As–O"}, {"frequency_cm-1": 833, "symmetry": "Bu (⊥ b)", "relative_intensity": 54, "raman_active": false, "kinetic_energy": "O 92%", "motion": "stretches As–O"}, {"frequency_cm-1": 841, "symmetry": "Au (∥ b)", "relative_intensity": 5, "raman_active": false, "kinetic_energy": "O 81%, As 19%", "motion": "stretches As–O antisymmetrically"}, {"frequency_cm-1": 842, "symmetry": "Bg", "relative_intensity": null, "raman_active": true, "kinetic_energy": "O 84%, As 15%", "motion": "stretches As–O antisymmetrically"}]}, "structure": {"cell": {"a": 7.511, "b": 6.221, "c": 9.434, "beta": 114.78}, "sites": [["Pb", "2a", 0, 0, 0], ["Pb", "4e", 0.3776, 0.0882, 0.7873], ["As", "4e", 0.2028, 0.5181, 0.9026], ["O", "4e", 0.0359, 0.0354, 0.7203], ["O", "4e", 0.255, 0.201, 0.5233], ["O", "4e", 0.2799, 0.7378, 0.0162], ["O", "4e", 0.3195, 0.0306, 0.2844]], "relaxed_in": "r²SCAN", "starting_structure": "a measured one from the Crystallography Open Database"}, "ground_state": {"method": "r²SCAN", "program": "dft", "energy_above_hull_meV_per_atom": 0, "magnetic_order": "none"}, "notes_on_the_results": {"notes": ["The Born charges, as means over directions and each element's atoms, are 3.41 for Pb, 3.69 for As and −2.20 for O. A line's dipole needn't follow from the mean Born charges, since their principal values run from −3.32 to −1.15 for O."]}, "run_times": {"this_property": ["r²SCAN DFPT Γ-point phonons, permittivity and Born charges with their ground state (26 atoms, 24 k-points, further k-points of its own for the field's response): 55 s on 16 vCPUs (AMD EPYC).", "r²SCAN DFPT Γ-point phonons with their ground state (26 atoms, 100 k-points): 2.0 min on 16 vCPUs (AMD EPYC).", "Together these used 46 vCPU-minutes."]}}